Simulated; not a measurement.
{"formula": "CuBSe2", "space_group": "Pna2_1", "property": "band gap", "method": {"name": "HSE06, without phonons or spin–orbit coupling, but for the values that name the coupling", "program": "dft", "known_error": "In our tests on 80 compounds of Cu or Ag, HSE06 missed the measured gap by 0.35 eV on average, and was usually too narrow."}, "notes": ["HSE06's band edges were sought on its k-mesh, at points where the ground state's bands lie at or near their edges, and where its own levels pointed to a narrower gap. So a place that symmetry doesn't fix is usually taken from those bands, and is only rough.", "Coordinates of k are in the reciprocal axes of the conventional cell."], "structure": {"cell": {"a": 6.137, "b": 7.381, "c": 5.986}, "sites": [["Cu", "4a", 0.0876, 0.1257, 0], ["B", "4a", 0.0647, 0.6266, 0.0084], ["Se", "4a", 0.0577, 0.6044, 0.6558], ["Se", "4a", 0.1072, 0.144, 0.607]], "relaxed_in": "r²SCAN", "starting_structure": "a calculated one from the Alexandria database"}, "values": {"band_gap_eV": 2.61, "gap_type": "indirect", "valence_top_at": "Γ", "conduction_bottom_at": "near k = (0, 0, 0.33)", "least_direct_gap_eV": 2.92, "least_direct_gap_at": "near k = (0, 0, 0.3)", "band_gap_with_spin_orbit_eV": 2.57}, "ground_state": {"method": "r²SCAN", "program": "dft", "energy_above_hull_meV_per_atom": 44, "band_gap_eV": 1.86, "magnetic_order": "none"}, "notes_on_the_results": {"notes": ["The gap with spin–orbit coupling is HSE06's, less the 0.04 eV that the coupling takes from the gap in r²SCAN on this structure."]}, "run_times": {"this_property": ["HSE06 single point with band energies (16 atoms, 32 k-points, bands at 4 k-points): 64 s on 16 vCPUs (AMD EPYC).", "r²SCAN+SOC single point with band energies (16 atoms, 36 k-points, with a search for the band edges over many further k-points): 77 s on 16 vCPUs (AMD EPYC).", "Together these used 38 vCPU-minutes.", "Of these, the runs added for a study of the band edges with spin–orbit coupling (methods run: r²SCAN+SOC) used 21 vCPU-minutes.", "A calculation may also rest on runs that weren't added for it."]}}